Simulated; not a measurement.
{"formula": "MnWO3", "space_group": "R-3", "property": "lattice thermal conductivity", "of": {"temperature_K": 300}, "method": {"name": "harmonic phonons by finite displacements in r²SCAN+U", "program": "Our DFT code for the forces and phonopy 4.13 for the interpolation, with our own scripts for the force constants and sums", "known_error": "In our tests of r²SCAN, 11 of 136 crystals with a measured structure had an imaginary mode, and in 7 crystals whose lowest mode was at 20i to 73i cm⁻¹, VASP's lay within 9 cm⁻¹ of it."}, "notes": ["Wavevectors q are in the reciprocal axes of the conventional cell.", "The values leave out spin–orbit coupling.", "The remaining notes are on the crystal's structure and ground state.", "The gap in r²SCAN+U may be too narrow, but a U on Mo or W can also open a gap in a crystal that is really a metal.", "The magnetic orders were compared without spin–orbit coupling, which is strong on W, and can change which is lowest.", "r²SCAN+U can choose the wrong magnetic order, or give one to a crystal that really has none."], "caution": "The crystal's structure or ground state is in some doubt; see the notes after the results.", "structure": {"cell": {"a": 5.274, "c": 14.649}, "sites": [["Mn", "6c", 0, 0, 0.1366], ["W", "6c", 0, 0, 0.3445], ["O", "18f", 0.015, 0.3105, 0.2543]], "relaxed_in": "r²SCAN+U (U = 1.7 eV on Mn and 3 eV on W)", "starting_structure": "a calculated one from the Open Quantum Materials Database"}, "values": {"conductivity_W_per_m_K": null}, "ground_state": {"method": "r²SCAN+U", "program": "our DFT code", "energy_above_hull_meV_per_atom": 140, "magnetic_order": "ferrimagnetic"}, "notes_on_the_results": {"notes": ["No conductivity was calculated, since the Boltzmann equation needs every phonon to be real.", "There are imaginary modes at 1 of the 5 wavevectors that were calculated. The lowest calculated mode is 207i cm⁻¹ at q = (1/3, 1/3, 0). It has 89% of its kinetic energy on O, and moves the atoms mostly perpendicular to c. O moves furthest. So the crystal would distort at 0 K, unless zero-point motion prevents it. Heat can make such a structure stable, which harmonic phonons can't show.", "The remaining notes are on the crystal's structure and ground state.", "The lowest calculated mixture of competing phases rests on the fitted energy of W, with which that metal's compounds are usually off by 0.1 eV for each of its atoms, and seldom by over 0.3. Alloys and other metal-rich compounds of W are left out in r²SCAN+U, and one of them might lower the mixture.", "A U works against bonds between atoms of Mo or W, and favours moments in their place. In this crystal, atoms of Mo or W have moments, and their polyhedra share edges or faces. Not all such neighbours really bond. But if these do, their moments, their couplings and the gap may be false, and a form with shorter bonds may be more stable. An oxide may also seem much more stable than it is: of 36 with such moments, the U lowered the energy above the hull in 28, and by over 100 meV per atom in 11."]}, "run_times": {"this_property": ["Our DFT code, r²SCAN+U single point, 2 runs (10 atoms, spin-polarised): 20 s (6×6×6 k-mesh) and 36 s (240 k-points) on 4 vCPUs (AMD EPYC).", "Our DFT code, r²SCAN+U single point, 77 runs (spin-polarised): from 19 s (10 atoms, 6×6×6 k-mesh) to 1.9 min (30 atoms, 80 k-points) on 16 vCPUs, summing to 71 min.", "Our DFT code, PBEsol+U single point, 5 runs (10 atoms, spin-polarised): from 5 s (50 k-points, light settings) to 14 s (7×7×7 k-mesh) on 4 vCPUs (AMD EPYC), summing to 40 s.", "Our DFT code, PBEsol+U search for the lowest filling of the orbitals, 2 runs (10 atoms, 25 k-points, spin-polarised, light settings): 3 to 17 s each on 4 vCPUs (AMD EPYC).", "Our DFT code, PBEsol+U relaxation (10 atoms, 98 k-points, spin-polarised, 6 steps): 15 s on 4 vCPUs (AMD EPYC).", "Our DFT code, PBEsol+U single point with band energies (10 atoms, 7×7×7 k-mesh, bands at 92 k-points, spin-polarised): 9 s on 16 vCPUs (AMD EPYC).", "Our DFT code, PBEsol+U single point with band energies, 2 runs (10 atoms, 7×7×7 k-mesh, spin-polarised): 15 s (bands at 18 k-points) and 15 s (bands at 15 k-points) on 4 vCPUs (AMD EPYC).", "Our DFT code, PBEsol+U DFPT permittivity and Born charges with their ground state (10 atoms, 5×5×5 k-mesh, 6×6×6 k-mesh for the field's response in a reduced basis, 8×8×8 k-mesh for the sum of the electric susceptibility, spin-polarised): 2.5 min on 16 vCPUs (AMD EPYC).", "phonopy, phonon spectrum and thermal properties from given force constants (10 atoms): 7 s on 4 vCPUs (AMD EPYC).", "phonopy, phonon density of states from given force constants (10 atoms): 4 s on 4 vCPUs (AMD EPYC).", "Together these used 20 vCPU-hours."]}}